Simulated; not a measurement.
{"formula": "TaFe4Co", "space_group": "F-43m", "property": "plasma frequency and Fermi velocity", "method": {"name": "r²SCAN", "program": "The DFT code and BoltzTraP2 26.3.1", "known_error": "In our tests on 28 metals, its plasma frequencies missed the measured ones by 13% in the median and were mostly too high, most of all in the magnets Fe and FeSn, at 1.7 and 2.6 times the measured."}, "notes": ["BoltzTraP2 interpolated the bands from 104 irreducible k-points. The sums over the Fermi surface are at 300 K, without spin–orbit coupling. The plasma frequency is Drude's, unscreened. All electrons are taken to have one mean free path λ, which isn't calculated. Correlations that make electrons heavier are left out.", "These are the figures of the magnetic order that is given, and can change much with that order.", "The remaining notes are on the crystal's structure and ground state.", "r²SCAN puts the magnetic metals Cr, Fe and Co too low in energy beside many of their compounds, so one that has been made can seem unstable, most of all where that element is among its competing phases.", "r²SCAN can give a metal moments that are too large, or that the real one lacks, and can choose the wrong order."], "structure": {"cell": {"a": 6.697}, "sites": [["Ta", "4a", 0, 0, 0], ["Fe", "16e", 0.6249, 0.6249, 0.6249], ["Co", "4c", 0.25, 0.25, 0.25]], "relaxed_in": "r²SCAN", "starting_structure": "a calculated one from the Alexandria database"}, "values": {"plasma_frequency_eV": 3.11, "rms_fermi_velocity_1e5_m_per_s": 2.0, "resistivity_times_mean_free_path_1e-16_ohm_m2": 13.7, "spin_polarisation_of_current_percent": 48}, "ground_state": {"method": "r²SCAN", "program": "dft", "energy_above_hull_meV_per_atom": 159, "magnetic_order": "ferrimagnetic"}, "notes_on_the_results": {"notes": ["The mean plasma frequency is 2.67 eV for the majority spin and 1.59 eV for the minority spin, which add in squares. In these sums the two spins have 0.24 and 0.91 states per eV and atom, with root-mean-square velocities of 3.79 and 1.15 × 10⁵ m/s. With one relaxation time, the current's spin polarisation is 48%, in favour of the majority spin."]}, "run_times": {"this_property": ["r²SCAN single point with band energies, 2 runs (6 atoms, 11×11×11 k-mesh, spin-polarised): 29 s (bands at 45 k-points) and 41 s (bands at 104 k-points) on 4 vCPUs (Intel Xeon).", "r²SCAN single point with band energies (6 atoms, 11×11×11 k-mesh, bands at 320 k-points, spin-polarised): 22 s on 16 vCPUs (Intel Xeon).", "BoltzTraP2, band interpolation and Boltzmann transport, 2 runs (6 atoms): 7 s (12 bands, 45 irreducible k-points) and 8 s (13 bands, 104 irreducible k-points) on 4 vCPUs (Intel Xeon).", "Together these used 12 vCPU-minutes."]}}